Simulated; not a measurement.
{"material": "amorphous Hf₀.₅Mg₀.₅O₁.₂₉N₀.₁₄ on GaN", "family": "amorphous insulators on GaN and silicon carbide", "design": {"channel": "GaN", "host": "Mg", "guest": "Hf", "share": 0.5, "nitrogen": 0.1}, "what": "one periodic stack of amorphous Hf₀.₅Mg₀.₅O₁.₂₉N₀.₁₄ and GaN(0001), with two interfaces", "formula": "Ga120Hf24Mg24H18N128O69", "method": "Quenched from the melt with the learned potential PET-MAD, and partly relaxed in r²SCAN with the channel's inner planes held. The barriers use this stack's line-up, HSE06 edges for the channel, and dielectric-dependent PBE0 edges for the vibrating glass. The channel is two mirrored halves, whose backs are capped with hydrogen and face each other across a gap.", "check_against_measurements": {"summary": "Barriers for holes were compared with 18 photoemission values from three groups, mostly of simple oxides on GaN. A change of insulator within one group's values was 0.63 eV off, against 1.03 eV for predicting no change, but among the metal oxides alone it was hardly better than predicting no change. Barriers for electrons failed the same check (1.6 eV off, no better than no change), and oxynitrides, the interface's own dipole and the other properties are unchecked.", "properties": {"barrier for holes": {"bar": "missed, with an error in a change of 0.63 eV, where 0.5 was allowed and predicting no change gives 1.03", "least_change_taken_as_resolved": "0.65 eV"}}, "failed": {"barrier for electrons": "an error in a change of 1.63 eV, against a bar of 0.50 and 1.60 for predicting no change"}}, "known_limit": "Against 12 measured cases on GaN and SiC, ten of this method's conduction edges were within about 0.8 eV, as often high as low. MgO's was about 3 eV too low, and that of an oxide of Al and Ti 1.5 eV too high. So a change in the barrier for electrons between insulators was no better than predicting none.", "caveats": ["By our own rule, a cell is partly crystallised if its cations' strongest Bragg peak is over half a perfect crystal's. Glassy ones have 0.15 to 0.4 of it, and some lie between.", "The hybrid's gaps of these glasses can miss those of real films by about 2 eV either way. Silica's is 9.9 eV against a measured 8.9 (Afanas'ev and Stesmans, 2000), and MgO's barriers on GaN are 2.3 eV for holes and 0.1 for electrons, against a measured 1.2 and 2.8 (Supardan and colleagues, 2019)."], "why_null": "On GaN, this method put the conduction edge about 3 eV too low for MgO, and 1.5 eV too high for an oxide of Al and Ti, so it gives no barrier for electrons for insulators like those.", "against_photoemission": "This very pair wasn't compared. In the check's HfO₂ on GaN, the barrier for holes is 0.31 eV above the median of 2 series of measurements (whose values span 1.3 eV). In the check's MgO on GaN, the insulator's conduction edge over the channel's valence edge is 2.91 eV below one group's measured value, and the barrier for holes is 1.12 eV above one group's measured value. Nitrogen moves the valence edge, and this design may miss by another amount.", "quench_ps": 13.8, "partly_crystallised": false, "strongest_bragg_peak_of_the_cations": 0.442, "barriers_ev": {"electrons": null, "holes": 0.539}, "r2scan_gap_at_one_k_point_ev": 1.862, "largest_force_left_ev_angstrom": 0.113, "structure_from_learned_potential": {"lattice_angstrom": [[9.567, 5.524, 0.0], [-9.567, 5.524, 0.0], [0.0, 0.0, 46.198]], "sites_fractional": [["Ga", 0.9969, 0.5011, 0.6062], ["Ga", 0.1658, 0.8358, 0.6071], ["Ga", 0.9994, 0.0044, 0.6067], ["Ga", 0.1647, 0.3361, 0.6078], ["Ga", 0.3337, 0.669, 0.6052], ["Ga", 0.3299, 0.1682, 0.608], ["Ga", 0.4985, 0.5014, 0.6067], ["Ga", 0.6669, 0.8365, 0.606], ["Ga", 0.5008, 0.0043, 0.6068], ["Ga", 0.6646, 0.3344, 0.6077], ["Ga", 0.8307, 0.6692, 0.6069], ["Ga", 0.8312, 0.169, 0.6074], ["N", 0.1648, 0.6682, 0.5927], ["N", 0.3328, 0.0038, 0.5936], ["N", 0.1663, 0.1692, 0.5934], ["N", 0.3325, 0.5006, 0.5933], ["N", 0.5007, 0.8375, 0.5928], ["N", 0.4976, 0.3331, 0.594], ["N", 0.6646, 0.6679, 0.593], ["N", 0.8334, 0.0033, 0.5931], ["N", 0.6663, 0.171, 0.593], ["N", 0.8292, 0.5015, 0.5937], ["N", 0.9975, 0.8357, 0.5934], ["N", 0.9981, 0.3348, 0.5935], ["Ga", 0.1663, 0.667, 0.5508], ["Ga", 0.3333, 0.0006, 0.5513], ["Ga", 0.1669, 0.167, 0.5512], ["Ga", 0.3332, 0.4996, 0.551], ["Ga", 0.5004, 0.8342, 0.5508], ["Ga", 0.4996, 0.3328, 0.5514], ["Ga", 0.6666, 0.6667, 0.5509], ["Ga", 0.8336, 0.0007, 0.551], ["Ga", 0.6667, 0.1673, 0.551], ["Ga", 0.8326, 0.5, 0.5511], ["Ga", 0.9998, 0.8338, 0.5511], ["Ga", 0.9998, 0.3332, 0.5512], ["N", 0.0, 0.5, 0.5373], ["N", 0.1667, 0.8333, 0.5373], ["N", 0.0, 0.0, 0.5373], ["N", 0.1667, 0.3333, 0.5373], ["N", 0.3333, 0.6667, 0.5373], ["N", 0.3333, 0.1667, 0.5373], ["N", 0.5, 0.5, 0.5373], ["N", 0.6667, 0.8333, 0.5373], ["N", 0.5, 0.0, 0.5373], ["N", 0.6667, 0.3333, 0.5373], ["N", 0.8333, 0.6667, 0.5373], ["N", 0.8333, 0.1667, 0.5373], ["Ga", 0.0, 0.5, 0.4949], ["Ga", 0.1667, 0.8333, 0.4949], ["Ga", 0.0, 0.0, 0.4949], ["Ga", 0.1667, 0.3333, 0.4949], ["Ga", 0.3333, 0.6667, 0.4949], ["Ga", 0.3333, 0.1667, 0.4949], ["Ga", 0.5, 0.5, 0.4949], ["Ga", 0.6667, 0.8333, 0.4949], ["Ga", 0.5, 0.0, 0.4949], ["Ga", 0.6667, 0.3333, 0.4949], ["Ga", 0.8333, 0.6667, 0.4949], ["Ga", 0.8333, 0.1667, 0.4949], ["N", 0.1667, 0.6667, 0.481], ["N", 0.3333, 1.0, 0.481], ["N", 0.1667, 0.1667, 0.481], ["N", 0.3333, 0.5, 0.481], ["N", 0.5, 0.8333, 0.481], ["N", 0.5, 0.3333, 0.481], ["N", 0.6667, 0.6667, 0.481], ["N", 0.8333, 1.0, 0.481], ["N", 0.6667, 0.1667, 0.481], ["N", 0.8333, 0.5, 0.481], ["N", 0.0, 0.8333, 0.481], ["N", 1.0, 0.3333, 0.481], ["Ga", 0.1667, 0.6667, 0.4387], ["Ga", 0.3333, 1.0, 0.4387], ["Ga", 0.1667, 0.1667, 0.4387], ["Ga", 0.3333, 0.5, 0.4387], ["Ga", 0.5, 0.8333, 0.4387], ["Ga", 0.5, 0.3333, 0.4387], ["Ga", 0.6667, 0.6667, 0.4387], ["Ga", 0.8333, 1.0, 0.4387], ["Ga", 0.6667, 0.1667, 0.4387], ["Ga", 0.8333, 0.5, 0.4387], ["Ga", 0.0, 0.8333, 0.4387], ["Ga", 1.0, 0.3333, 0.4387], ["N", 0.0, 0.5, 0.4248], ["N", 0.1667, 0.8333, 0.4248], ["N", 0.0, 0.0, 0.4248], ["N", 0.1667, 0.3333, 0.4248], ["N", 0.3333, 0.6667, 0.4248], ["N", 0.3333, 0.1667, 0.4248], ["N", 0.5, 0.5, 0.4248], ["N", 0.6667, 0.8333, 0.4248], ["N", 0.5, 0.0, 0.4248], ["N", 0.6667, 0.3333, 0.4248], ["N", 0.8333, 0.6667, 0.4248], ["N", 0.8333, 0.1667, 0.4248], ["Ga", 0.0, 0.5, 0.3825], ["Ga", 0.1667, 0.8333, 0.3825], ["Ga", 0.0, 0.0, 0.3825], ["Ga", 0.1667, 0.3333, 0.3825], ["Ga", 0.3333, 0.6667, 0.3825], ["Ga", 0.3333, 0.1667, 0.3825], ["Ga", 0.5, 0.5, 0.3825], ["Ga", 0.6667, 0.8333, 0.3825], ["Ga", 0.5, 0.0, 0.3825], ["Ga", 0.6667, 0.3333, 0.3825], ["Ga", 0.8333, 0.6667, 0.3825], ["Ga", 0.8333, 0.1667, 0.3825], ["N", 0.1667, 0.6667, 0.3686], ["N", 0.3333, 1.0, 0.3686], ["N", 0.1667, 0.1667, 0.3686], ["N", 0.3333, 0.5, 0.3686], ["N", 0.5, 0.8333, 0.3686], ["N", 0.5, 0.3333, 0.3686], ["N", 0.6667, 0.6667, 0.3686], ["N", 0.8333, 1.0, 0.3686], ["N", 0.6667, 0.1667, 0.3686], ["N", 0.8333, 0.5, 0.3686], ["N", 0.0, 0.8333, 0.3686], ["N", 1.0, 0.3333, 0.3686], ["H", 0.3333, 1.0, 0.3465], ["H", 0.1667, 0.1667, 0.3465], ["H", 0.3333, 0.5, 0.3465], ["H", 0.5, 0.8333, 0.3465], ["H", 0.6667, 0.6667, 0.3465], ["H", 0.6667, 0.1667, 0.3465], ["H", 0.8333, 0.5, 0.3465], ["H", 0.0, 0.8333, 0.3465], ["H", 1.0, 0.3333, 0.3465], ["Ga", 0.0032, 0.5033, 0.9985], ["Ga", 0.1682, 0.8285, 0.9995], ["Ga", 0.9975, 0.9933, 0.9998], ["Ga", 0.1668, 0.3302, 0.0071], ["Ga", 0.333, 0.6637, 0.9992], ["Ga", 0.3361, 0.1591, 0.9997], ["Ga", 0.497, 0.4887, 0.9996], ["Ga", 0.6626, 0.8236, 0.998], ["Ga", 0.5047, 0.9973, 0.001], ["Ga", 0.6666, 0.3307, 0.9999], ["Ga", 0.827, 0.6595, 0.0002], ["Ga", 0.8323, 0.1613, 0.0003], ["N", 0.1672, 0.6632, 0.0142], ["N", 0.3342, 0.9946, 0.0143], ["N", 0.1673, 0.1616, 0.0128], ["N", 0.3344, 0.496, 0.0138], ["N", 0.501, 0.8283, 0.0141], ["N", 0.4987, 0.3259, 0.0144], ["N", 0.6608, 0.6581, 0.0137], ["N", 0.8313, 0.9937, 0.0136], ["N", 0.67, 0.1669, 0.0143], ["N", 0.8339, 0.4964, 0.0136], ["N", 0.9979, 0.8272, 0.0133], ["N", 0.9998, 0.3326, 0.0128], ["Ga", 0.167, 0.6667, 0.056], ["Ga", 0.3335, 0.9989, 0.0562], ["Ga", 0.1668, 0.1641, 0.0567], ["Ga", 0.3357, 0.5019, 0.0568], ["Ga", 0.5007, 0.8328, 0.056], ["Ga", 0.5002, 0.3325, 0.0563], ["Ga", 0.6662, 0.6662, 0.0559], ["Ga", 0.8324, 0.9984, 0.0559], ["Ga", 0.6667, 0.1669, 0.0563], ["Ga", 0.8334, 0.4996, 0.0559], ["Ga", 0.9999, 0.8319, 0.0558], ["Ga", 0.9981, 0.3338, 0.0566], ["N", 0.0, 0.5, 0.0701], ["N", 0.1667, 0.8333, 0.0701], ["N", 0.0, 0.0, 0.0701], ["N", 0.1667, 0.3333, 0.0701], ["N", 0.3333, 0.6667, 0.0701], ["N", 0.3333, 0.1667, 0.0701], ["N", 0.5, 0.5, 0.0701], ["N", 0.6667, 0.8333, 0.0701], ["N", 0.5, 0.0, 0.0701], ["N", 0.6667, 0.3333, 0.0701], ["N", 0.8333, 0.6667, 0.0701], ["N", 0.8333, 0.1667, 0.0701], ["Ga", 0.0, 0.5, 0.1124], ["Ga", 0.1667, 0.8333, 0.1124], ["Ga", 0.0, 0.0, 0.1124], ["Ga", 0.1667, 0.3333, 0.1124], ["Ga", 0.3333, 0.6667, 0.1124], ["Ga", 0.3333, 0.1667, 0.1124], ["Ga", 0.5, 0.5, 0.1124], ["Ga", 0.6667, 0.8333, 0.1124], ["Ga", 0.5, 0.0, 0.1124], ["Ga", 0.6667, 0.3333, 0.1124], ["Ga", 0.8333, 0.6667, 0.1124], ["Ga", 0.8333, 0.1667, 0.1124], ["N", 0.1667, 0.6667, 0.1263], ["N", 0.3333, 1.0, 0.1263], ["N", 0.1667, 0.1667, 0.1263], ["N", 0.3333, 0.5, 0.1263], ["N", 0.5, 0.8333, 0.1263], ["N", 0.5, 0.3333, 0.1263], ["N", 0.6667, 0.6667, 0.1263], ["N", 0.8333, 1.0, 0.1263], ["N", 0.6667, 0.1667, 0.1263], ["N", 0.8333, 0.5, 0.1263], ["N", 0.0, 0.8333, 0.1263], ["N", 1.0, 0.3333, 0.1263], ["Ga", 0.1667, 0.6667, 0.1687], ["Ga", 0.3333, 1.0, 0.1687], ["Ga", 0.1667, 0.1667, 0.1687], ["Ga", 0.3333, 0.5, 0.1687], ["Ga", 0.5, 0.8333, 0.1687], ["Ga", 0.5, 0.3333, 0.1687], ["Ga", 0.6667, 0.6667, 0.1687], ["Ga", 0.8333, 1.0, 0.1687], ["Ga", 0.6667, 0.1667, 0.1687], ["Ga", 0.8333, 0.5, 0.1687], ["Ga", 0.0, 0.8333, 0.1687], ["Ga", 1.0, 0.3333, 0.1687], ["N", 0.0, 0.5, 0.1825], ["N", 0.1667, 0.8333, 0.1825], ["N", 0.0, 0.0, 0.1825], ["N", 0.1667, 0.3333, 0.1825], ["N", 0.3333, 0.6667, 0.1825], ["N", 0.3333, 0.1667, 0.1825], ["N", 0.5, 0.5, 0.1825], ["N", 0.6667, 0.8333, 0.1825], ["N", 0.5, 0.0, 0.1825], ["N", 0.6667, 0.3333, 0.1825], ["N", 0.8333, 0.6667, 0.1825], ["N", 0.8333, 0.1667, 0.1825], ["Ga", 0.0, 0.5, 0.2249], ["Ga", 0.1667, 0.8333, 0.2249], ["Ga", 0.0, 0.0, 0.2249], ["Ga", 0.1667, 0.3333, 0.2249], ["Ga", 0.3333, 0.6667, 0.2249], ["Ga", 0.3333, 0.1667, 0.2249], ["Ga", 0.5, 0.5, 0.2249], ["Ga", 0.6667, 0.8333, 0.2249], ["Ga", 0.5, 0.0, 0.2249], ["Ga", 0.6667, 0.3333, 0.2249], ["Ga", 0.8333, 0.6667, 0.2249], ["Ga", 0.8333, 0.1667, 0.2249], ["N", 0.1667, 0.6667, 0.2387], ["N", 0.3333, 1.0, 0.2387], ["N", 0.1667, 0.1667, 0.2387], ["N", 0.3333, 0.5, 0.2387], ["N", 0.5, 0.8333, 0.2387], ["N", 0.5, 0.3333, 0.2387], ["N", 0.6667, 0.6667, 0.2387], ["N", 0.8333, 1.0, 0.2387], ["N", 0.6667, 0.1667, 0.2387], ["N", 0.8333, 0.5, 0.2387], ["N", 0.0, 0.8333, 0.2387], ["N", 1.0, 0.3333, 0.2387], ["H", 0.3333, 1.0, 0.2608], ["H", 0.1667, 0.1667, 0.2608], ["H", 0.3333, 0.5, 0.2608], ["H", 0.5, 0.8333, 0.2608], ["H", 0.6667, 0.6667, 0.2608], ["H", 0.6667, 0.1667, 0.2608], ["H", 0.8333, 0.5, 0.2608], ["H", 0.0, 0.8333, 0.2608], ["H", 1.0, 0.3333, 0.2608], ["Mg", 0.8403, 0.4971, 0.6721], ["N", 0.1409, 0.6557, 0.7629], ["O", 0.1697, 0.8363, 0.9599], ["O", 0.6021, 0.0568, 0.7454], ["Mg", 0.496, 0.8387, 0.666], ["O", 0.6471, 0.3774, 0.8507], ["O", 0.9648, 0.3227, 0.7519], ["O", 0.8311, 0.1499, 0.9603], ["O", 0.7641, 0.3286, 0.7942], ["O", 0.6585, 0.4539, 0.9087], ["Mg", 0.5859, 0.1961, 0.8254], ["Hf", 0.0042, 0.8387, 0.6696], ["N", 0.754, 0.712, 0.8662], ["N", 0.3254, 0.4585, 0.7672], ["Mg", 0.349, 0.9765, 0.9428], ["O", 0.9868, 0.9803, 0.9596], ["Hf", 0.1117, 0.821, 0.7825], ["O", 0.161, 0.3236, 0.647], ["Hf", 0.1611, 0.1938, 0.6748], ["O", 0.5221, 0.0039, 0.9616], ["O", 0.4673, 0.7156, 0.8058], ["O", 0.614, 0.6789, 0.7476], ["O", 0.4104, 0.4435, 0.8486], ["Hf", 0.4717, 0.8882, 0.8263], ["O", 0.1135, 0.4624, 0.8015], ["Hf", 0.4724, 0.2992, 0.9328], ["N", 0.6342, 0.5116, 0.7001], ["O", 0.2675, 0.9324, 0.7482], ["O", 0.9572, 0.629, 0.8041], ["O", 0.3519, 0.1469, 0.9598], ["Hf", 0.758, 0.1323, 0.7757], ["O", 0.1199, 0.0026, 0.6972], ["Hf", 0.9567, 0.4904, 0.7734], ["O", 0.6624, 0.9902, 0.6928], ["Mg", 0.2771, 0.0102, 0.8342], ["Hf", 0.043, 0.081, 0.8321], ["O", 0.605, 0.513, 0.7992], ["O", 0.1195, 0.1464, 0.7511], ["O", 0.3349, 0.8432, 0.6893], ["Hf", 0.4057, 0.3637, 0.8082], ["O", 0.8257, 0.5118, 0.7488], ["O", 0.5252, 0.7147, 0.6965], ["O", 0.8423, 0.9791, 0.8406], ["Hf", 0.602, 0.5203, 0.8712], ["O", 0.4515, 0.0314, 0.8529], ["O", 0.2789, 0.8453, 0.8101], ["Mg", 0.8322, 0.4783, 0.8314], ["O", 0.6709, 0.3365, 0.9594], ["O", 0.8319, 0.3349, 0.9144], ["O", 0.807, 0.1527, 0.6467], ["Hf", 0.469, 0.4717, 0.7331], ["O", 0.689, 0.9932, 0.9081], ["Hf", 0.6508, 0.6716, 0.6728], ["O", 0.3333, 0.6594, 0.9605], ["O", 0.411, 0.7603, 0.7474], ["Mg", 0.9957, 0.8149, 0.9454], ["O", 0.8128, 0.6493, 0.9595], ["Mg", 0.8351, 0.6608, 0.7259], ["Mg", 0.4932, 0.9693, 0.8898], ["Hf", 0.2939, 0.6174, 0.782], ["O", 0.9677, 0.6864, 0.9114], ["O", 0.4872, 0.5537, 0.9019], ["O", 0.9427, 0.1742, 0.8009], ["O", 0.9949, 0.5166, 0.646], ["Mg", 0.4885, 0.8244, 0.9431], ["Mg", 0.1973, 0.6557, 0.9325], ["Hf", 0.2835, 0.4182, 0.8862], ["O", 0.4165, 0.1966, 0.8126], ["O", 0.1954, 0.2537, 0.8104], ["O", 0.1178, 0.9932, 0.8635], ["O", 0.5055, 0.0138, 0.6467], ["Hf", 0.8198, 0.9843, 0.94], ["O", 0.3397, 0.3369, 0.6992], ["Hf", 0.609, 0.8661, 0.7295], ["Mg", 0.6163, 0.6865, 0.7896], ["Mg", 0.4505, 0.1132, 0.7383], ["O", 0.8241, 0.6783, 0.6478], ["O", 0.1768, 0.5001, 0.9031], ["O", 0.3339, 0.6787, 0.6449], ["Mg", 0.6799, 0.1716, 0.9402], ["O", 0.6656, 0.8343, 0.6462], ["O", 0.9927, 0.1619, 0.6983], ["Hf", 0.9754, 0.9892, 0.7304], ["O", 0.1508, 0.5655, 0.7037], ["Hf", 0.847, 0.5067, 0.9347], ["O", 0.537, 0.84, 0.8629], ["O", 0.661, 0.3342, 0.6491], ["Hf", 0.5034, 0.3424, 0.6746], ["N", 0.1612, 0.8384, 0.6477], ["O", 0.007, 0.5277, 0.9587], ["O", 0.8281, 0.8369, 0.6969], ["Hf", 0.2523, 0.763, 0.728], ["O", 0.298, 0.2659, 0.9084], ["N", 0.0914, 0.2537, 0.8665], ["Mg", 0.004, 0.3229, 0.8325], ["O", 0.9785, 0.6783, 0.6944], ["O", 0.529, 0.1628, 0.9115], ["Hf", 0.7294, 0.8816, 0.8733], ["Hf", 0.1145, 0.291, 0.7739], ["O", 0.4927, 0.1647, 0.6944], ["O", 0.9988, 0.0126, 0.6478], ["Hf", 0.1688, 0.6615, 0.6656], ["Mg", 0.6648, 0.4131, 0.7727], ["O", 0.9695, 0.8271, 0.7513], ["Mg", 0.3409, 0.0055, 0.6677], ["N", 0.6296, 0.0461, 0.8079], ["N", 0.6601, 0.8114, 0.9567], ["O", 0.355, 0.8401, 0.9162], ["Mg", 0.9877, 0.36, 0.8902], ["O", 0.105, 0.9654, 0.8079], ["O", 0.8213, 0.3329, 0.6941], ["O", 0.491, 0.454, 0.96], ["O", 0.9129, 0.9482, 0.9037], ["O", 0.5185, 0.5019, 0.6469], ["Mg", 0.8299, 0.0093, 0.6684], ["Mg", 0.9948, 0.3539, 0.7083], ["Mg", 0.6953, 0.3041, 0.8847], ["Mg", 0.6167, 0.6238, 0.9392], ["O", 0.7972, 0.9824, 0.7508], ["O", 0.4899, 0.3205, 0.7515], ["Mg", 0.1095, 0.1124, 0.8943], ["Hf", 0.6742, 0.1671, 0.6751], ["O", 0.3265, 0.1754, 0.6498], ["Mg", 0.9565, 0.8071, 0.8809], ["O", 0.8893, 0.3715, 0.8557]]}, "structure_after_r2scan": {"lattice_angstrom": [[9.567, 5.524, 0.0], [-9.567, 5.524, 0.0], [0.0, 0.0, 46.198]], "sites_fractional": [["Ga", 0.9973, 0.5026, 0.6067], ["Ga", 0.1661, 0.8373, 0.6075], ["Ga", 0.9997, 0.0059, 0.6069], ["Ga", 0.1648, 0.3372, 0.6079], ["Ga", 0.3331, 0.6699, 0.6057], ["Ga", 0.3301, 0.1698, 0.6082], ["Ga", 0.4991, 0.503, 0.607], ["Ga", 0.6666, 0.8376, 0.6062], ["Ga", 0.5009, 0.0055, 0.607], ["Ga", 0.665, 0.3357, 0.6078], ["Ga", 0.8312, 0.6711, 0.6071], ["Ga", 0.8313, 0.1701, 0.6076], ["N", 0.1649, 0.6693, 0.5928], ["N", 0.3332, 0.0053, 0.5937], ["N", 0.1665, 0.1706, 0.5935], ["N", 0.3328, 0.502, 0.5935], ["N", 0.5002, 0.8382, 0.593], ["N", 0.498, 0.3347, 0.5941], ["N", 0.6649, 0.6693, 0.593], ["N", 0.8334, 0.0044, 0.5932], ["N", 0.6665, 0.1721, 0.5931], ["N", 0.8297, 0.5031, 0.5938], ["N", 0.9979, 0.8373, 0.5934], ["N", 0.9982, 0.3362, 0.5937], ["Ga", 0.1663, 0.6671, 0.551], ["Ga", 0.3333, 0.0008, 0.5515], ["Ga", 0.167, 0.1671, 0.5514], ["Ga", 0.3331, 0.4998, 0.5512], ["Ga", 0.5002, 0.8343, 0.551], ["Ga", 0.4997, 0.333, 0.5516], ["Ga", 0.6666, 0.6669, 0.551], ["Ga", 0.8337, 0.0008, 0.5511], ["Ga", 0.6668, 0.1675, 0.5512], ["Ga", 0.8326, 0.5002, 0.5514], ["Ga", 0.9998, 0.8339, 0.5513], ["Ga", 0.9998, 0.3335, 0.5515], ["N", 0.0, 0.5, 0.5373], ["N", 0.1667, 0.8333, 0.5373], ["N", 0.0, 0.0, 0.5373], ["N", 0.1667, 0.3333, 0.5373], ["N", 0.3333, 0.6667, 0.5373], ["N", 0.3333, 0.1667, 0.5373], ["N", 0.5, 0.5, 0.5373], ["N", 0.6667, 0.8333, 0.5373], ["N", 0.5, 0.0, 0.5373], ["N", 0.6667, 0.3333, 0.5373], ["N", 0.8333, 0.6667, 0.5373], ["N", 0.8333, 0.1667, 0.5373], ["Ga", 0.0, 0.5, 0.4949], ["Ga", 0.1667, 0.8333, 0.4949], ["Ga", 0.0, 0.0, 0.4949], ["Ga", 0.1667, 0.3333, 0.4949], ["Ga", 0.3333, 0.6667, 0.4949], ["Ga", 0.3333, 0.1667, 0.4949], ["Ga", 0.5, 0.5, 0.4949], ["Ga", 0.6667, 0.8333, 0.4949], ["Ga", 0.5, 0.0, 0.4949], ["Ga", 0.6667, 0.3333, 0.4949], ["Ga", 0.8333, 0.6667, 0.4949], ["Ga", 0.8333, 0.1667, 0.4949], ["N", 0.1667, 0.6667, 0.481], ["N", 0.3333, 1.0, 0.481], ["N", 0.1667, 0.1667, 0.481], ["N", 0.3333, 0.5, 0.481], ["N", 0.5, 0.8333, 0.481], ["N", 0.5, 0.3333, 0.481], ["N", 0.6667, 0.6667, 0.481], ["N", 0.8333, 1.0, 0.481], ["N", 0.6667, 0.1667, 0.481], ["N", 0.8333, 0.5, 0.481], ["N", 0.0, 0.8333, 0.481], ["N", 1.0, 0.3333, 0.481], ["Ga", 0.1667, 0.6667, 0.4387], ["Ga", 0.3333, 1.0, 0.4387], ["Ga", 0.1667, 0.1667, 0.4387], ["Ga", 0.3333, 0.5, 0.4387], ["Ga", 0.5, 0.8333, 0.4387], ["Ga", 0.5, 0.3333, 0.4387], ["Ga", 0.6667, 0.6667, 0.4387], ["Ga", 0.8333, 1.0, 0.4387], ["Ga", 0.6667, 0.1667, 0.4387], ["Ga", 0.8333, 0.5, 0.4387], ["Ga", 0.0, 0.8333, 0.4387], ["Ga", 1.0, 0.3333, 0.4387], ["N", 0.0, 0.5, 0.4248], ["N", 0.1667, 0.8333, 0.4248], ["N", 0.0, 0.0, 0.4248], ["N", 0.1667, 0.3333, 0.4248], ["N", 0.3333, 0.6667, 0.4248], ["N", 0.3333, 0.1667, 0.4248], ["N", 0.5, 0.5, 0.4248], ["N", 0.6667, 0.8333, 0.4248], ["N", 0.5, 0.0, 0.4248], ["N", 0.6667, 0.3333, 0.4248], ["N", 0.8333, 0.6667, 0.4248], ["N", 0.8333, 0.1667, 0.4248], ["Ga", 0.0, 0.5, 0.3825], ["Ga", 0.1667, 0.8333, 0.3825], ["Ga", 0.0, 0.0, 0.3825], ["Ga", 0.1667, 0.3333, 0.3825], ["Ga", 0.3333, 0.6667, 0.3825], ["Ga", 0.3333, 0.1667, 0.3825], ["Ga", 0.5, 0.5, 0.3825], ["Ga", 0.6667, 0.8333, 0.3825], ["Ga", 0.5, 0.0, 0.3825], ["Ga", 0.6667, 0.3333, 0.3825], ["Ga", 0.8333, 0.6667, 0.3825], ["Ga", 0.8333, 0.1667, 0.3825], ["N", 0.1667, 0.6667, 0.3686], ["N", 0.3333, 1.0, 0.3686], ["N", 0.1667, 0.1667, 0.3686], ["N", 0.3333, 0.5, 0.3686], ["N", 0.5, 0.8333, 0.3686], ["N", 0.5, 0.3333, 0.3686], ["N", 0.6667, 0.6667, 0.3686], ["N", 0.8333, 1.0, 0.3686], ["N", 0.6667, 0.1667, 0.3686], ["N", 0.8333, 0.5, 0.3686], ["N", 0.0, 0.8333, 0.3686], ["N", 1.0, 0.3333, 0.3686], ["H", 0.3333, 1.0, 0.3465], ["H", 0.1667, 0.1667, 0.3465], ["H", 0.3333, 0.5, 0.3465], ["H", 0.5, 0.8333, 0.3465], ["H", 0.6667, 0.6667, 0.3465], ["H", 0.6667, 0.1667, 0.3465], ["H", 0.8333, 0.5, 0.3465], ["H", 0.0, 0.8333, 0.3465], ["H", 1.0, 0.3333, 0.3465], ["Ga", 0.0053, 0.5051, 0.9986], ["Ga", 0.1702, 0.8305, 0.9995], ["Ga", 0.9995, 0.9949, 0.0002], ["Ga", 0.1688, 0.3318, 0.0068], ["Ga", 0.335, 0.6658, 0.9991], ["Ga", 0.3386, 0.1611, 0.9997], ["Ga", 0.4996, 0.4904, 0.9996], ["Ga", 0.6646, 0.825, 0.998], ["Ga", 0.5065, 0.9987, 0.0011], ["Ga", 0.6689, 0.3323, 0.9998], ["Ga", 0.8293, 0.6609, 0.0002], ["Ga", 0.8342, 0.163, 0.0006], ["N", 0.1693, 0.6652, 0.0142], ["N", 0.3361, 0.9962, 0.0143], ["N", 0.1696, 0.1634, 0.013], ["N", 0.3365, 0.4977, 0.0138], ["N", 0.503, 0.8299, 0.0142], ["N", 0.5009, 0.3273, 0.0145], ["N", 0.6633, 0.6595, 0.0138], ["N", 0.833, 0.9952, 0.0139], ["N", 0.6715, 0.1682, 0.0144], ["N", 0.836, 0.4981, 0.0137], ["N", 0.9998, 0.8284, 0.0135], ["N", 0.0019, 0.3342, 0.0131], ["Ga", 0.1671, 0.6669, 0.0559], ["Ga", 0.3337, 0.999, 0.0561], ["Ga", 0.1671, 0.1644, 0.0566], ["Ga", 0.3359, 0.5022, 0.0566], ["Ga", 0.5008, 0.833, 0.0559], ["Ga", 0.5005, 0.3327, 0.0562], ["Ga", 0.6664, 0.6664, 0.0558], ["Ga", 0.8323, 0.9984, 0.0559], ["Ga", 0.6667, 0.1671, 0.0563], ["Ga", 0.8335, 0.4998, 0.0558], ["Ga", 0.9999, 0.8319, 0.0558], ["Ga", 0.9984, 0.334, 0.0565], ["N", 0.0, 0.5, 0.0701], ["N", 0.1667, 0.8333, 0.0701], ["N", 0.0, 0.0, 0.0701], ["N", 0.1667, 0.3333, 0.0701], ["N", 0.3333, 0.6667, 0.0701], ["N", 0.3333, 0.1667, 0.0701], ["N", 0.5, 0.5, 0.0701], ["N", 0.6667, 0.8333, 0.0701], ["N", 0.5, 0.0, 0.0701], ["N", 0.6667, 0.3333, 0.0701], ["N", 0.8333, 0.6667, 0.0701], ["N", 0.8333, 0.1667, 0.0701], ["Ga", 0.0, 0.5, 0.1124], ["Ga", 0.1667, 0.8333, 0.1124], ["Ga", 0.0, 0.0, 0.1124], ["Ga", 0.1667, 0.3333, 0.1124], ["Ga", 0.3333, 0.6667, 0.1124], ["Ga", 0.3333, 0.1667, 0.1124], ["Ga", 0.5, 0.5, 0.1124], ["Ga", 0.6667, 0.8333, 0.1124], ["Ga", 0.5, 0.0, 0.1124], ["Ga", 0.6667, 0.3333, 0.1124], ["Ga", 0.8333, 0.6667, 0.1124], ["Ga", 0.8333, 0.1667, 0.1124], ["N", 0.1667, 0.6667, 0.1263], ["N", 0.3333, 1.0, 0.1263], ["N", 0.1667, 0.1667, 0.1263], ["N", 0.3333, 0.5, 0.1263], ["N", 0.5, 0.8333, 0.1263], ["N", 0.5, 0.3333, 0.1263], ["N", 0.6667, 0.6667, 0.1263], ["N", 0.8333, 1.0, 0.1263], ["N", 0.6667, 0.1667, 0.1263], ["N", 0.8333, 0.5, 0.1263], ["N", 0.0, 0.8333, 0.1263], ["N", 1.0, 0.3333, 0.1263], ["Ga", 0.1667, 0.6667, 0.1687], ["Ga", 0.3333, 1.0, 0.1687], ["Ga", 0.1667, 0.1667, 0.1687], ["Ga", 0.3333, 0.5, 0.1687], ["Ga", 0.5, 0.8333, 0.1687], ["Ga", 0.5, 0.3333, 0.1687], ["Ga", 0.6667, 0.6667, 0.1687], ["Ga", 0.8333, 1.0, 0.1687], ["Ga", 0.6667, 0.1667, 0.1687], ["Ga", 0.8333, 0.5, 0.1687], ["Ga", 0.0, 0.8333, 0.1687], ["Ga", 1.0, 0.3333, 0.1687], ["N", 0.0, 0.5, 0.1825], ["N", 0.1667, 0.8333, 0.1825], ["N", 0.0, 0.0, 0.1825], ["N", 0.1667, 0.3333, 0.1825], ["N", 0.3333, 0.6667, 0.1825], ["N", 0.3333, 0.1667, 0.1825], ["N", 0.5, 0.5, 0.1825], ["N", 0.6667, 0.8333, 0.1825], ["N", 0.5, 0.0, 0.1825], ["N", 0.6667, 0.3333, 0.1825], ["N", 0.8333, 0.6667, 0.1825], ["N", 0.8333, 0.1667, 0.1825], ["Ga", 0.0, 0.5, 0.2249], ["Ga", 0.1667, 0.8333, 0.2249], ["Ga", 0.0, 0.0, 0.2249], ["Ga", 0.1667, 0.3333, 0.2249], ["Ga", 0.3333, 0.6667, 0.2249], ["Ga", 0.3333, 0.1667, 0.2249], ["Ga", 0.5, 0.5, 0.2249], ["Ga", 0.6667, 0.8333, 0.2249], ["Ga", 0.5, 0.0, 0.2249], ["Ga", 0.6667, 0.3333, 0.2249], ["Ga", 0.8333, 0.6667, 0.2249], ["Ga", 0.8333, 0.1667, 0.2249], ["N", 0.1667, 0.6667, 0.2387], ["N", 0.3333, 1.0, 0.2387], ["N", 0.1667, 0.1667, 0.2387], ["N", 0.3333, 0.5, 0.2387], ["N", 0.5, 0.8333, 0.2387], ["N", 0.5, 0.3333, 0.2387], ["N", 0.6667, 0.6667, 0.2387], ["N", 0.8333, 1.0, 0.2387], ["N", 0.6667, 0.1667, 0.2387], ["N", 0.8333, 0.5, 0.2387], ["N", 0.0, 0.8333, 0.2387], ["N", 1.0, 0.3333, 0.2387], ["H", 0.3333, 1.0, 0.2608], ["H", 0.1667, 0.1667, 0.2608], ["H", 0.3333, 0.5, 0.2608], ["H", 0.5, 0.8333, 0.2608], ["H", 0.6667, 0.6667, 0.2608], ["H", 0.6667, 0.1667, 0.2608], ["H", 0.8333, 0.5, 0.2608], ["H", 0.0, 0.8333, 0.2608], ["H", 1.0, 0.3333, 0.2608], ["Mg", 0.8397, 0.4994, 0.6728], ["N", 0.1453, 0.6591, 0.7633], ["O", 0.1723, 0.8408, 0.9599], ["O", 0.6062, 0.0602, 0.7454], ["Mg", 0.4959, 0.8396, 0.6664], ["O", 0.6521, 0.3848, 0.8511], ["O", 0.9668, 0.3249, 0.7524], ["O", 0.8354, 0.153, 0.9608], ["O", 0.7677, 0.3334, 0.7949], ["O", 0.6636, 0.4579, 0.9091], ["Mg", 0.5919, 0.2033, 0.8249], ["Hf", 0.006, 0.8422, 0.67], ["N", 0.7557, 0.717, 0.8674], ["N", 0.3318, 0.4639, 0.7684], ["Mg", 0.3527, 0.9807, 0.9427], ["O", 0.9891, 0.9827, 0.9604], ["Hf", 0.1158, 0.8245, 0.7829], ["O", 0.1615, 0.3248, 0.647], ["Hf", 0.1634, 0.1975, 0.6752], ["O", 0.5248, 0.0062, 0.9618], ["O", 0.4739, 0.7209, 0.8066], ["O", 0.6209, 0.6819, 0.7476], ["O", 0.4133, 0.4477, 0.8492], ["Hf", 0.4772, 0.8942, 0.8265], ["O", 0.1172, 0.4662, 0.802], ["Hf", 0.4759, 0.3029, 0.9325], ["N", 0.6379, 0.5142, 0.6999], ["O", 0.2727, 0.9362, 0.7489], ["O", 0.962, 0.6342, 0.8043], ["O", 0.3579, 0.1513, 0.9601], ["Hf", 0.7628, 0.1362, 0.7756], ["O", 0.1218, 0.0066, 0.6974], ["Hf", 0.96, 0.4943, 0.7734], ["O", 0.6641, 0.9923, 0.6929], ["Mg", 0.2843, 0.0173, 0.8339], ["Hf", 0.0482, 0.0852, 0.8321], ["O", 0.6105, 0.5188, 0.8001], ["O", 0.1221, 0.1513, 0.7514], ["O", 0.3358, 0.8455, 0.6897], ["Hf", 0.4095, 0.371, 0.8082], ["O", 0.829, 0.5172, 0.7492], ["O", 0.5262, 0.7164, 0.6969], ["O", 0.8488, 0.9843, 0.8418], ["Hf", 0.6052, 0.5248, 0.8715], ["O", 0.4588, 0.0401, 0.8528], ["O", 0.2836, 0.8486, 0.8106], ["Mg", 0.8373, 0.4836, 0.8314], ["O", 0.676, 0.3388, 0.9596], ["O", 0.8363, 0.3379, 0.9145], ["O", 0.8073, 0.1541, 0.6467], ["Hf", 0.4723, 0.4757, 0.733], ["O", 0.6918, 0.9981, 0.9092], ["Hf", 0.6529, 0.675, 0.6731], ["O", 0.3366, 0.6654, 0.9605], ["O", 0.4166, 0.763, 0.7483], ["Mg", 0.9981, 0.8185, 0.945], ["O", 0.817, 0.6519, 0.9596], ["Mg", 0.8367, 0.6651, 0.7263], ["Mg", 0.4966, 0.9752, 0.8896], ["Hf", 0.2985, 0.6235, 0.7833], ["O", 0.9722, 0.6889, 0.9115], ["O", 0.4901, 0.5539, 0.9029], ["O", 0.9466, 0.1764, 0.8013], ["O", 0.9952, 0.5193, 0.6463], ["Mg", 0.4928, 0.8282, 0.9425], ["Mg", 0.2014, 0.6595, 0.932], ["Hf", 0.2867, 0.4212, 0.8865], ["O", 0.4223, 0.2045, 0.8124], ["O", 0.1996, 0.2585, 0.8109], ["O", 0.1219, 0.9968, 0.8639], ["O", 0.5062, 0.0154, 0.6468], ["Hf", 0.8232, 0.9874, 0.9403], ["O", 0.342, 0.3403, 0.6993], ["Hf", 0.6134, 0.8695, 0.7298], ["Mg", 0.6216, 0.6914, 0.7896], ["Mg", 0.4546, 0.1183, 0.7386], ["O", 0.8262, 0.6831, 0.6478], ["O", 0.1809, 0.5049, 0.9032], ["O", 0.3319, 0.6803, 0.6453], ["Mg", 0.6843, 0.1736, 0.9399], ["O", 0.665, 0.8357, 0.6462], ["O", 0.9944, 0.1648, 0.6985], ["Hf", 0.9788, 0.9929, 0.7308], ["O", 0.1527, 0.5678, 0.7046], ["Hf", 0.8513, 0.5089, 0.9347], ["O", 0.5436, 0.8481, 0.8634], ["O", 0.6618, 0.3355, 0.6491], ["Hf", 0.5052, 0.345, 0.6746], ["N", 0.1629, 0.8414, 0.648], ["O", 0.0107, 0.5306, 0.959], ["O", 0.83, 0.8413, 0.6971], ["Hf", 0.259, 0.7678, 0.7289], ["O", 0.2998, 0.2681, 0.9092], ["N", 0.095, 0.2575, 0.8671], ["Mg", 0.0057, 0.3257, 0.8327], ["O", 0.9809, 0.6817, 0.6945], ["O", 0.5326, 0.1667, 0.9118], ["Hf", 0.734, 0.8874, 0.8739], ["Hf", 0.1188, 0.296, 0.7743], ["O", 0.4948, 0.1674, 0.6946], ["O", 0.9995, 0.014, 0.6478], ["Hf", 0.1679, 0.6632, 0.6666], ["Mg", 0.6682, 0.4181, 0.7732], ["O", 0.9738, 0.8317, 0.7518], ["Mg", 0.3421, 0.0075, 0.668], ["N", 0.6339, 0.0511, 0.8077], ["N", 0.6638, 0.8137, 0.9568], ["O", 0.3585, 0.845, 0.9161], ["Mg", 0.9924, 0.3628, 0.8902], ["O", 0.1111, 0.9702, 0.8083], ["O", 0.8222, 0.3346, 0.6944], ["O", 0.4964, 0.457, 0.9603], ["O", 0.9166, 0.9497, 0.9048], ["O", 0.5206, 0.5047, 0.647], ["Mg", 0.8316, 0.0119, 0.6687], ["Mg", 0.9957, 0.3559, 0.7088], ["Mg", 0.7009, 0.3087, 0.8844], ["Mg", 0.622, 0.6257, 0.939], ["O", 0.8007, 0.9845, 0.7513], ["O", 0.4948, 0.3263, 0.7514], ["Mg", 0.1121, 0.1156, 0.8945], ["Hf", 0.6753, 0.1687, 0.6754], ["O", 0.3272, 0.1776, 0.6498], ["Mg", 0.9603, 0.8102, 0.8808], ["O", 0.8923, 0.3757, 0.8562]]}, "definitions": "The barrier for holes is the channel's valence edge less the insulator's, and that for electrons is the insulator's conduction edge less the channel's. By our own rule, the glass's valence edge passes over one filled level for every 20 anions, which in oxides usually puts it 0.2 to 0.7 eV under the highest, and with nitrogen can put it further. Its conduction edge passes over up to as many empty levels that are spread over fewer than ten atoms.", "run_times": ["r²SCAN and HSE06 on the channel's crystal (4 atoms): 11 s on 16 vCPUs (Intel Xeon).", "melt, quench and vibrations of the glass with PET-MAD, 6 runs (112 atoms): 1,973 to 2,738 s each on 4 vCPUs (AMD EPYC).", "r²SCAN relaxation of the glass in the DFT code, 6 runs (112 atoms): 167 to 360 s each on 16 vCPUs (AMD EPYC, Intel Xeon).", "levels of the glass in the DFT code, once with HSE06 and twice with dielectric-dependent PBE0, 6 runs (112 atoms): 385 to 897 s each on 16 vCPUs (AMD EPYC, Intel Xeon).", "melt and quench of the insulator on the channel with PET-MAD, 10 runs (293 atoms): 694 to 1,931 s each on 16 vCPUs (AMD EPYC, Intel Xeon).", "r²SCAN relaxation of the stack in the DFT code, 10 runs (383 atoms): 465 to 1,426 s each on 16 vCPUs (Intel Xeon)."]}